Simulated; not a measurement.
{"material": "amorphous Al₆₁Zr₃₁Hf₈ oxide", "nominal_atomic_percent": {"Al": 22.63, "Hf": 2.97, "O": 62.89, "Zr": 11.5}, "how_its_cells_were_made": "The learned potential PET-MAD-S 1.6 cooled 6 melts of about 98 atoms (starting temperature 3300 to 4200 K) at 73 to 92 K/ps, with its pressure corrected to DFT's, to 45% of their starting temperature, and then to 300 K in a few ps. VASP, in r²SCAN+rVV10 without spin, then relaxed each glass's atoms and volume at 0 K. Springs kept the hot anions from pairing. So fast a quench leaves more disorder than a real glass has, and the composition may really crystallise or unmix.", "cell": "Number 3 of 6. One cell's values scatter about the glass's.", "atoms_in_the_cell": {"Al": 22, "Hf": 3, "O": 63, "Zr": 12}, "structure": {"method": "A learned potential's quench, last relaxed in r²SCAN+rVV10 by our DFT code.", "cubic_cell_side_angstrom": 10.493, "positions_angstrom": {"Al": [[0.88, 0.02, 0.64], [7.3, 10.13, 7.65], [1.47, 3.12, 0.7], [2.03, 5.86, 10.29], [7.28, 1.56, 9.61], [3.22, 0.37, 6.41], [10.1, 0.96, 8.25], [8.38, 8.27, 5.86], [4.55, 3.04, 5.08], [0.53, 9.33, 6.01], [9.74, 3.8, 9.36], [2.79, 1.1, 9.05], [1.5, 6.87, 7.19], [9.55, 1.75, 2.32], [0.5, 8.42, 9.25], [4.44, 6.78, 8.2], [7.15, 2.94, 5.35], [10.0, 1.59, 5.4], [6.45, 1.53, 2.6], [0.88, 3.72, 3.74], [3.41, 0.69, 3.25], [4.71, 9.76, 9.44]], "Hf": [[7.54, 3.96, 0.95], [4.64, 2.46, 0.43], [8.9, 9.44, 3.03]], "O": [[0.88, 5.19, 6.95], [7.53, 4.64, 5.09], [3.57, 2.81, 9.04], [8.05, 2.66, 2.46], [4.6, 9.79, 5.95], [8.35, 0.88, 8.31], [6.54, 1.6, 0.79], [6.19, 0.12, 8.92], [10.1, 7.86, 2.59], [5.41, 6.73, 2.38], [10.36, 0.39, 6.6], [8.69, 2.58, 10.21], [3.95, 0.68, 10.33], [5.94, 5.84, 7.71], [3.49, 1.56, 4.83], [4.58, 1.62, 2.32], [8.84, 4.75, 8.12], [7.36, 10.04, 5.88], [0.68, 2.9, 5.25], [7.85, 8.46, 7.62], [3.54, 3.85, 6.43], [2.22, 1.56, 7.37], [7.16, 6.09, 10.23], [4.93, 4.62, 4.08], [4.13, 9.54, 3.43], [9.45, 7.46, 9.65], [2.11, 9.81, 5.47], [8.77, 6.57, 6.31], [9.72, 8.96, 4.93], [5.54, 4.17, 1.35], [3.28, 7.24, 6.97], [6.11, 2.16, 4.23], [9.61, 0.88, 3.86], [7.83, 8.3, 1.4], [3.41, 6.57, 0.76], [0.2, 10.22, 9.35], [0.03, 2.69, 8.17], [1.53, 6.94, 9.03], [1.15, 4.24, 9.81], [2.12, 0.03, 2.16], [5.29, 7.46, 4.93], [9.3, 4.79, 0.31], [0.46, 8.34, 7.43], [2.85, 7.31, 3.21], [1.51, 8.84, 0.36], [4.8, 9.09, 0.75], [8.72, 2.63, 5.96], [2.21, 4.78, 3.43], [7.58, 7.99, 4.21], [0.47, 2.86, 2.2], [0.87, 6.11, 1.29], [1.52, 1.55, 10.4], [10.22, 5.05, 4.12], [3.05, 3.66, 1.16], [6.21, 3.08, 9.41], [9.79, 0.2, 1.49], [7.05, 10.39, 3.02], [3.41, 10.12, 8.2], [3.57, 5.32, 8.82], [7.84, 5.59, 2.32], [5.82, 2.91, 6.49], [1.39, 7.29, 5.32], [5.24, 8.01, 9.14]], "Zr": [[3.1, 8.64, 1.64], [3.93, 5.19, 2.32], [7.92, 6.55, 8.35], [0.93, 6.56, 3.44], [9.26, 6.68, 1.02], [5.05, 4.0, 8.01], [5.98, 9.42, 4.53], [1.97, 3.58, 7.68], [9.49, 4.65, 6.08], [6.12, 7.54, 0.72], [3.35, 8.13, 5.12], [6.61, 6.05, 3.97]]}}, "density": {"method": "The volume that VASP's r²SCAN+rVV10 gave after the learned potential's quench.", "known_error": "It was 4% from the measured density (root mean square) in 45 oxide glasses and dense films.", "g_per_cm3": 4.64}, "thermal_conductivity": {"method": "Calculated by the harmonic theory of Allen and Feldman, in r²SCAN+rVV10 without spin, by our plane-wave PAW DFT code. That relaxed the cell's atoms again at its volume, to 0.003 eV/Å, and found its force constants by perturbation theory, at 500 eV and Γ. They were interpolated to 4×4×4 wavevectors, with the long-ranged forces of the Born charges. A mode's diffusivity sums its couplings to the others by the heat flux, and we gave that sum's delta function a Gaussian's standard deviation of 1.4 meV, which is four spacings of the lower half of the modes. The modes have Bose–Einstein statistics, and the structure is frozen at every temperature. Anharmonicity, the long free paths of sound waves, any electrons' heat and a film's interfaces are left out.", "known_error": "It usually reads low, and it failed its check on films. For about 55 bulk oxide glasses at room temperature, it gave a median 0.8 of the measured value, and 0.65 to 1.1 for eight in ten. About a quarter of those were measured as diffusivities, which we multiplied by our own heat capacities. For 19 oxide and nitride films the median was 0.8 too, but that range was 0.5 to 1.6, and it predicted the changes between one laboratory's films no better than assuming none. In–Zn and In–Ga–Zn oxides read 0.45 to 0.75, and no oxide of Hf or Zr could be checked. Other temperatures are nearly unchecked, and the cold values can be much lower still, as Si₃N₄'s was at 100 K.", "at_300_k_w_per_m_k": 1.08, "along_x_y_and_z_at_300_k_w_per_m_k": [1.13, 1.07, 1.06], "by_temperature_w_per_m_k": {"100 K": 0.434, "150 K": 0.67, "200 K": 0.852, "250 K": 0.987, "300 K": 1.08, "400 K": 1.21, "500 K": 1.28, "600 K": 1.32}}, "dielectric_response": {"method": "Perturbation theory in r²SCAN+rVV10 by our DFT code, on a shifted 2×2×2 mesh, with the ions' part from the harmonic modes at Γ. One soft mode can dominate that part in a cell.", "known_error": "These weren't themselves checked against measurements. In 356 oxide cells both constants were a median 2% above those of a method in VASP, whose static constant erred by about 25% against measured oxides. That one was 1.6 to 1.8 times too high for five of nine films with much La or Zr, and only 0.4 to 0.6 of the four highest measured constants, those of Nb₂O₅, SrTa₂O₆, LaLuO₃ and a bismuth borate.", "electronic_dielectric_constant": 3.61, "static_dielectric_constant": 13.4, "mean_born_charges_e": {"Al": 2.94, "Hf": 4.78, "O": -2.15, "Zr": 4.71}}, "run_times": ["r²SCAN+rVV10 relaxation, perturbation theory with a field and Allen–Feldman sums in our DFT code (100 atoms): 503 s on 16 vCPUs (AMD EPYC)."]}